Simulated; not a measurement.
{"series": "Core levels of the products of the adsorption of the compounds MCl3 on Si₀.₅Ge₀.₅(100)-(2×1), with one H on each dimer atom", "what_changes": "the central atom M", "about": "These values are gathered from the members' own records, and the series may have further members that aren't given here. A pair of members is compared in the methods that have both. The methods disagree on it if two put it in opposite orders, each by more than any stated margin, and it's otherwise too close to tell if one is within that margin. Signs are counted likewise. A percentage is null where the mean size is within the margin. Agreement between methods doesn't show that they're right.", "quantities": [{"quantity": "Cl 2p3/2 binding energy from the clean face's vacuum level, in eV", "methods_and_checks": ["Plane-wave PAW DFT in VASP 6.6.1, as the difference of total energies with and without a core hole, corrected on a surface for the hole's periodic images. Each functional takes the same structure, which r²SCAN+rVV10 in our DFT code relaxed, mostly from a learned potential's proposal. Each element's binding energies are tied to one measured line, so the functionals' agreement on their size shows little, and it's their changes between members that test them. The runs have a frozen core, and on our test molecules r²SCAN's 2p shifts of Al, Si, P and S were on average 6 to 7% larger than all-electron PySCF's, by up to 0.6 eV, and some metals' were off by as large a share or more. A small shift whose initial- and final-state parts nearly cancel can be off by a larger one. A member with unlike atoms of an element gives the sort that its note names. Unless the quantity names an element, that atom can be of another element from one member to the next, as the one that binds comes first. Outside metals each face has its own zero, its vacuum level, so a change of binding energy between faces includes that of their potentials, and spectra wouldn't show it as it stands. Members can differ in their site and coverage, and their own records have the known errors."], "members": [{"member": "GaCl3", "note": "2p3/2 of Cl in Cl3Ga, bonded to Ga, and to Si of the surface; its sort is unchecked against measurements", "r²SCAN": 204.43, "HSE06": 204.41, "PBEsol": 204.34}, {"member": "InCl3", "note": "2p3/2 of Cl in Cl3In, bonded to In, and to Si of the surface; its sort is unchecked against measurements", "r²SCAN": 204.37, "HSE06": 204.34, "PBEsol": 204.27}], "agreement": {"margin": 0.1, "all methods": {"on_each_member's_sign": {"agree": 2, "disagree": 0}, "on_each_pair's_order": {"agree": 0, "disagree": 0, "too_close_to_tell": 1}}, "HSE06 against r²SCAN": {"on_each_member's_sign": {"agree": 2, "disagree": 0}, "on_each_pair's_order": {"agree": 0, "disagree": 0, "too_close_to_tell": 1}, "mean_difference": -0.025, "mean_absolute_difference_as_percent_of_the_mean_size": 0.0, "mean_absolute_difference_in_changes_between_members_as_percent_of_their_mean_size": null}, "PBEsol against r²SCAN": {"on_each_member's_sign": {"agree": 2, "disagree": 0}, "on_each_pair's_order": {"agree": 0, "disagree": 0, "too_close_to_tell": 1}, "mean_difference": -0.095, "mean_absolute_difference_as_percent_of_the_mean_size": 0.0, "mean_absolute_difference_in_changes_between_members_as_percent_of_their_mean_size": null}}}, {"quantity": "shift from the substrate's own line, of a surface atom that the species has changed, in eV", "methods_and_checks": ["Plane-wave PAW DFT in VASP 6.6.1, as the difference of total energies with and without a core hole, corrected on a surface for the hole's periodic images. Each functional takes the same structure, which r²SCAN+rVV10 in our DFT code relaxed, mostly from a learned potential's proposal. Each element's binding energies are tied to one measured line, so the functionals' agreement on their size shows little, and it's their changes between members that test them. The runs have a frozen core, and on our test molecules r²SCAN's 2p shifts of Al, Si, P and S were on average 6 to 7% larger than all-electron PySCF's, by up to 0.6 eV, and some metals' were off by as large a share or more. A small shift whose initial- and final-state parts nearly cancel can be off by a larger one. A member with unlike atoms of an element gives the sort that its note names. Unless the quantity names an element, that atom can be of another element from one member to the next, as the one that binds comes first. Outside metals each face has its own zero, its vacuum level, so a change of binding energy between faces includes that of their potentials, and spectra wouldn't show it as it stands. Members can differ in their site and coverage, and their own records have the known errors."], "members": [{"member": "GaCl3", "note": "2p3/2 of surface Si bonded to H, Si and Ge, and to Cl of the species; its sort is unchecked against measurements", "r²SCAN": 1.24, "HSE06": 1.27, "PBEsol": 1.08}, {"member": "InCl3", "note": "2p3/2 of surface Si bonded to H, Si and Ge, and to Cl of the species; its sort is unchecked against measurements", "r²SCAN": 1.21, "HSE06": 1.24, "PBEsol": 1.04}], "agreement": {"margin": 0.1, "all methods": {"on_each_member's_sign": {"agree": 2, "disagree": 0}, "on_each_pair's_order": {"agree": 0, "disagree": 0, "too_close_to_tell": 1}}, "HSE06 against r²SCAN": {"on_each_member's_sign": {"agree": 2, "disagree": 0}, "on_each_pair's_order": {"agree": 0, "disagree": 0, "too_close_to_tell": 1}, "mean_difference": 0.03, "mean_absolute_difference_as_percent_of_the_mean_size": 2.4, "mean_absolute_difference_in_changes_between_members_as_percent_of_their_mean_size": null}, "PBEsol against r²SCAN": {"on_each_member's_sign": {"agree": 2, "disagree": 0}, "on_each_pair's_order": {"agree": 0, "disagree": 0, "too_close_to_tell": 1}, "mean_difference": -0.165, "mean_absolute_difference_as_percent_of_the_mean_size": 13.5, "mean_absolute_difference_in_changes_between_members_as_percent_of_their_mean_size": null}}}]}